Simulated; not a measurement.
{"formula": "Na2In2Te3Se", "space_group": "C2", "property": "refractive index and optical absorption", "method": {"name": "r²SCAN+rVV10 by independent particles, moved to HSE06's gap, without excitons, local fields, phonons or spin–orbit coupling", "program": "dft", "known_error": "In our tests on 54 crystals with direct gaps over 1.2 eV, it missed the refractive index measured below the gap by 3% on average, while Abbe numbers were about a quarter too high, and absorption near the edge was often only half the measured."}, "notes": ["If p, d or f levels of Te form a band edge, spin–orbit coupling mixes them, which can shrink the spread between polarisations.", "The onsets share the error of HSE06's gap. In our tests on 150 semiconductors to which it gave 1 to 4 eV, HSE06 missed the measured gap by 0.3 eV on average, and was up to about 1 eV too narrow in ionic ones.", "The remaining notes are on the crystal's structure and ground state.", "The gap in r²SCAN+rVV10 is typically 20 to 30% too narrow, by our tests.", "With spin–orbit coupling a gap in r²SCAN+rVV10 is usually too narrow, so it needn't be nearer the real one than the gap without."], "caution": "Some of these results are doubtful; see the notes after them.", "values": {"refractive_index_at_long_wavelengths": 2.42, "electronic_permittivity": 5.85, "refractive_index_at_589_nm": 2.72, "refractive_index_at_589_nm_by_polarisation": {"along b": 2.7, "at 13° from a": 2.72, "at 19° from c": 2.73}, "birefringence_at_long_wavelengths": 0.098, "birefringence_at_589_nm": 0.036, "abbe_number": null, "onset_of_direct_absorption_at_1_per_μm_eV": 2.27, "onset_above_band_gap_eV": 0.13, "onset_of_direct_absorption_at_10_per_μm_eV": 2.95, "direct_absorption_at_589_nm_per_μm": 0, "efficiency_of_an_ideal_solar_cell_0.5_μm_thick_by_direct_absorption_percent": 16.1}, "structure": {"cell": {"a": 12.812, "b": 7.23, "c": 7.106, "beta": 121.77}, "sites": [["Na", "4c", 0.1077, 0, 0.8446], ["In", "4c", 0.1226, 0.4741, 0.3801], ["Te", "2a", 0, 0.6924, 0], ["Te", "4c", 0.249, 0.7262, 0.7238], ["Se", "2b", 0, 0.2714, 0.5]], "relaxed_in": "r²SCAN+rVV10", "starting_structure": "a calculated one from the Open Quantum Materials Database"}, "ground_state": {"method": "r²SCAN+rVV10", "program": "dft", "energy_above_hull_meV_per_atom": 29, "magnetic_order": "none"}, "notes_on_the_results": {"notes": ["Every transition is moved up by 0.36 eV, which makes the least direct gap 2.14 eV, as in HSE06. That is also its band gap.", "The transition across r²SCAN+rVV10's least direct gap, at Γ, is allowed: its Kane energy 2|p|²/m is 2.57 eV, as a mean over polarisations.", "Some polarisation reaches 1 per μm at 2.16 eV, and at 2.61 eV all of them do, a spread of 0.45 eV. The first polarisation lies at 22° from a and the last along b, 90° apart.", "Up to 9 eV, the mean ε₂, smoothed by 0.1 eV, has peaks of 6.5 at 3.4 eV, 7.1 at 4.4 eV and 9.0 at 5.4 eV.", "The mean index rises by 0.3124 from 656 to 486 nm, for an Abbe number of 5.5, which doesn't count, since the crystal absorbs at or near those wavelengths.", "Sunlight (AM1.5G) offers 11.7 mA/cm² above the band gap of 2.14 eV, of which a film 500 nm thick on a mirror, with no reflection at its front, absorbs 9.5. With only the radiative loss of a perfect absorber with that gap, a film's efficiency would be 16.1%.", "Spin–orbit coupling, which is left out, narrows the least direct gap by 0.17 eV, and may move the onsets by as much. The absorption at 589 nm could then be much stronger."]}, "run_times": {"this_property": ["HSE06 single point with band energies (8 atoms, 48 k-points, bands at 3 k-points): 41 s on 16 vCPUs (Intel Xeon).", "r²SCAN+rVV10 single point with independent-particle optics (8 atoms, 72 k-points, 36-point k-mesh for the optics, 103 bands, k·p interpolation between the k-points): 37 s on 4 vCPUs (AMD EPYC).", "r²SCAN+rVV10 single point with independent-particle optics (8 atoms, 72 k-points, 1 k-point for the optics, 17 empty bands): 26 s on 4 vCPUs (AMD EPYC).", "Together these used 15 vCPU-minutes."]}}